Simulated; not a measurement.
{"formula": "Cs3Sn2Cl7", "space_group": "I4/mmm", "property": "orbital make-up of the electronic states", "method": {"name": "r²SCAN+rVV10, with Löwdin's projections of the states", "program": "our DFT code", "known_error": "In our tests on 61 crystals, our DFT code and VASP agreed within 0.05 eV on a centre and 1 point on a share nine times in ten, but another choice of orbitals often changes a share by 10 to 60% of itself, and typically moves a centre by 0.1 eV, or by 0.3 for an early metal's d and 0.7 for a metal's p."}, "notes": ["Our DFT code projects the states on free atoms' orbitals, made orthogonal by Löwdin's method, and our own script averages over energy, so counts and shares are approximate.", "A shell's centre is the mean energy of the middle 80% of its filled states, over all its element's atoms, and its marks are the means around their 10% and 90% points. Its count includes its share of the bonds, so a formally empty shell has one too.", "Energies are from the valence-band top, and states are counted down to −17 eV. A shell may have gaps between its marks, so its centre is a mean and needn't be a level. Weight in a distant band can pull a mark far out, and the centre too.", "The shares of the highest filled and the lowest empty state are means over any states that are degenerate with them. Those within 0.3 eV can differ, since a flatter band nearby can outweigh that state.", "The rest of the states lies in shells that aren't named, such as most elements' outer s, or in no orbital, as between the atoms. Most metals' empty p shells aren't projected on, so their neighbours' counts and shares take in part of that weight.", "The empty d shell of Cs isn't projected on, so the other atoms' shares take in part of that weight.", "These states are calculated without spin–orbit coupling, which would split Cs 5p and Sn 5p.", "The remaining notes are on the crystal's structure and ground state.", "The gap of a halide in r²SCAN+rVV10 is typically 25 to 35% too narrow, by our tests.", "With spin–orbit coupling a gap in r²SCAN+rVV10 is usually too narrow, so it needn't be nearer the real one than the gap without."], "structure": {"cell": {"a": 5.513, "c": 28.03}, "sites": [["Cs", "2a", 0, 0, 0], ["Cs", "4e", 0, 0, 0.1806], ["Sn", "4e", 0, 0, 0.4], ["Cl", "2b", 0, 0, 0.5], ["Cl", "4e", 0, 0, 0.3014], ["Cl", "8g", 0, 0.5, 0.0959]], "relaxed_in": "r²SCAN+rVV10", "starting_structure": "a calculated one from the Alexandria database"}, "values": {"filled_shells": {"Cs 5p": {"electrons_per_atom": 6.0, "centre_eV": -9.06, "lower_mark_eV": -9.1, "upper_mark_eV": -9.0}, "Sn 5s": {"electrons_per_atom": 1.9, "centre_eV": -5.82, "lower_mark_eV": -9.8, "upper_mark_eV": -1.2}, "Sn 5p": {"electrons_per_atom": 1.4, "centre_eV": null, "lower_mark_eV": null, "upper_mark_eV": -2.9}, "Cl 3p": {"electrons_per_atom": 5.6, "centre_eV": -3.95, "lower_mark_eV": -5.7, "upper_mark_eV": -3.1}}, "shares_within_0.3_eV_of_the_valence_band_top_percent": {"Cl 3p": 50, "Sn 5s": 40, "Sn 5p": 7, "the rest": 3}, "shares_within_0.3_eV_of_the_conduction_band_bottom_percent": {"Sn 5p": 81, "Cl 3p": 3, "the rest": 15}, "shares_of_the_highest_filled_state_percent": {"Cl 3p": 53, "Sn 5s": 43, "Sn 5p": 2, "the rest": 2}, "shares_of_the_lowest_empty_state_percent": {"Sn 5p": 82, "Cl 3p": 1, "the rest": 16}}, "ground_state": {"method": "r²SCAN+rVV10", "program": "our DFT code", "energy_above_hull_meV_per_atom": 26, "magnetic_order": "none"}, "notes_on_the_results": {"notes": ["Part of Sn 5p lies far down, among the s bands, which pull its lower mark down to −16.4 eV, and can pull its centre too, which comes out at −6.93 eV, so neither is given as a value.", "The highest energy at which Cs 5p holds most of the states is −8.99 eV, and the next band begins 0.05 eV above that."]}, "run_times": {"this_property": ["Our DFT code, r²SCAN+rVV10 single point with density of states (12 atoms, 5×5×5 k-mesh, 10×10×10 k-mesh for the density of states): 41 s on 16 vCPUs (Intel Xeon)."]}}